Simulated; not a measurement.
{"formula": "La2Mo2N5", "space_group": "P4/mmm", "property": "Bader charges", "method": {"name": "r²SCAN, with Bader's analysis of the density", "program": "our DFT code", "known_error": "In our tests on over 100 crystals, our DFT code's and VASP's mean charges of an element differed by 0.01 e in the median, and by about 0.3 e at most, in perchlorates, where our DFT code's match a calculation with all the electrons."}, "notes": ["Sites are numbered by element in the order of the structure's list, and are given only where an element's atoms differ by 0.05 e or more.", "A Bader charge is not an oxidation state: in a salt it's usually smaller, and in an alloy it also counts how the atoms share the space.", "Our own script averages the atoms' charges, and gives any maximum of the density on a bond between two like atoms of a non-metal or metalloid to those atoms.", "Electrons between the atoms, as in an electride, count as an atom's unless the density has a maximum there."], "structure": {"cell": {"a": 4.016, "c": 7.573}, "sites": [["La", "1a", 0, 0, 0], ["La", "1b", 0, 0, 0.5], ["Mo", "2h", 0.5, 0.5, 0.2507], ["N", "1c", 0.5, 0.5, 0], ["N", "4i", 0, 0.5, 0.2721]], "relaxed_in": "r²SCAN", "starting_structure": "a calculated one from the Alexandria database"}, "values": {"mean_charges_e": {"La": 1.91, "Mo": 1.89, "N": -1.52}, "charges_of_unlike_sites_e": {"La1": 1.97, "La2": 1.84, "N1": -1.41, "N2": -1.55}, "mean_basin_volumes_Å3": {"La": 18.2, "Mo": 12.0, "N": 12.4}}, "ground_state": {"method": "r²SCAN", "program": "our DFT code", "energy_above_hull_meV_per_atom": 33, "magnetic_order": "none"}, "run_times": {"this_property": ["Our DFT code, r²SCAN single point with Bader charges (9 atoms, 720 k-points): 19 s on 4 vCPUs (AMD EPYC)."]}}